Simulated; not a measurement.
{"material": "amorphous SiO₂/largely crystalline HfO₂ with an oxide layer of 75% Ti and 25% Te", "family": "dipole layers between amorphous silica and largely crystalline hafnia", "design": {"dopant": "Ti", "codopant": "Te", "share": 25}, "added_cations_1e14_per_cm2": {"Te": 1.81, "Ti": 5.44}, "method": "Learned potentials made this structure. NEP89 quenched the two films, and PET-MAD relaxed them, and then, with every mass set to 25 u, melted the middle of the stack at 5000 K, held it at 3200 K for 4.5 ps, cooled it to 1400 K in 9 ps and then to 100 K, and relaxed it. r²SCAN at 500 eV (PAW, Γ point, dipole correction) then relaxed it for up to 12 steps, towards 0.12 eV/Å. Atoms tagged 0 stayed where the potentials put them, and those tagged 2 moved as one body. The undoped stacks' and crystalline oxides' values were calculated beforehand in the DFT code, with the same PAW files. A threshold shift is the vacuum step of a blank, which is the same stack with a layer of HfO₂, less this stack's.", "check_against_measurements": "This method missed its check: for six elements, differences between mean shifts were 0.32 V off, where 0.25 was allowed and predicting no change gives 0.44. That supports a large change's direction, and not its size. The other quantities are unchecked. No measured shift was compared for Te. Measured with Ti alone, in other stacks: about +0.25 V for 1 nm of its oxide (Maeng et al., Applied Physics Letters 96, 082905, 2010).", "limits": "There is no silicon channel, gate metal or fixed charge, and the layer was put at the interface by hand. The potentials have no explicit long-range electrostatics. PET-MAD's energies favour large dipoles more than r²SCAN's do, so it probably exaggerates differences between layers. The slab's free faces can set its gap. The melt's height is fixed by an assumed volume for each oxide, which the added thickness mostly repeats.", "note": "This is one small glass. Its step scatters from glass to glass by 0.6 to 1.2 V, depending on the layer, so only the mean of many is a prediction. A state's shares are as the DFT code divides it among the atoms, and another division would give other shares.", "zero_of_the_shifts": "The blank only adds HfO₂ to HfO₂, which should shift nothing, yet its vacuum step lies 0.26 ± 0.05 V from that of the stack with no layer, for an unknown cause. So the zero of these shifts is unsure by about that much, and those from the blank were mostly more negative than the measured ones.", "threshold_shift_of_all_cells_V": {"mean": -0.373, "standard_error": 0.063, "cells": 126, "mean_from_the_stack_with_no_layer": -0.104}, "r2SCAN": {"vacuum_step_hafnia_less_silica_eV": -1.22, "slab_gap_eV": 3.236, "highest_filled_state_shares": {"Si": 0.0, "O": 0.95, "Hf": 0.04, "Te": 0.0, "Ti": 0.01}, "lowest_empty_state_shares": {"Si": 0.0, "O": 0.22, "Hf": 0.03, "Te": 0.02, "Ti": 0.73}, "threshold_shift_V": -0.755, "largest_force_left_eV_per_angstrom": 0.163, "dopants": {"Te": {"effective_coordination_number": 2.96, "oxygen_bond_angstrom": 1.875, "share_of_its_oxygens_on_Si": 0.33, "share_of_its_oxygens_on_Hf": 0.33}, "Ti": {"effective_coordination_number": 4.5, "oxygen_bond_angstrom": 1.879, "share_of_its_oxygens_on_Si": 0.22, "share_of_its_oxygens_on_Hf": 0.7}}, "Si_O_Si_bridges": 42, "oxygens_on_one_Si": 12, "O_O_bonds": 0}, "structure_from_the_learned_potentials": {"cell_angstrom": [10.5, 10.5, 29.0], "elements": "Si Si O O O Si O Si Si O O Si O O Si O O O O O O Si O O Si Si Si Si O O O Si O O O O Si O Si O O O O O Si O O O Si O O Si O Si O O Si O O O Si O Si O O O O O Si O Si O O O O Hf O Hf O Hf O O Hf O Hf Hf O O Hf O O O Hf O Hf O Hf O O O Hf O Hf O Hf Hf O Hf O O O O O O O O O O O O Hf O O O O Hf Hf O O Hf O O O Hf Hf Hf O Hf O O Hf O O O Te O O Ti Ti Ti O O O O O O O Te Ti Ti Ti O O O O O O O", "tags": "011011000100011110110110101111011001110111111100100100111010000011000100212111112222122221121212211111221112212111212121221212121222212221112211111111111111111111111111", "positions_angstrom": [[5.265, 9.789, 6.095], [7.549, 5.787, 9.182], [0.773, 6.852, 12.813], [4.364, 3.748, 6.5], [8.635, 5.288, 10.286], [1.637, 5.69, 12.114], [2.082, 4.79, 7.151], [4.171, 7.804, 8.109], [0.012, 1.104, 6.822], [5.916, 3.942, 16.525], [4.382, 6.175, 7.828], [0.307, 8.926, 5.831], [2.952, 1.602, 7.305], [9.527, 1.895, 13.148], [9.109, 9.328, 10.973], [8.921, 1.597, 19.612], [6.722, 6.897, 12.81], [5.263, 8.869, 7.473], [9.746, 2.956, 10.748], [9.199, 0.437, 10.838], [6.665, 4.502, 8.621], [3.523, 7.819, 11.165], [1.781, 2.93, 9.031], [0.81, 10.486, 5.934], [1.112, 0.886, 16.612], [8.231, 9.89, 6.068], [1.091, 8.442, 12.702], [6.507, 7.73, 11.422], [3.058, 6.316, 11.613], [1.066, 1.266, 11.737], [0.596, 0.721, 8.32], [5.947, 7.143, 14.217], [1.822, 4.518, 13.198], [3.448, 6.298, 5.459], [4.139, 8.991, 5.169], [7.597, 8.927, 11.435], [2.651, 1.237, 11.479], [6.032, 2.829, 10.934], [2.056, 1.378, 8.638], [2.271, 8.748, 11.612], [9.385, 8.426, 9.638], [1.634, 8.84, 14.145], [6.632, 6.855, 10.047], [4.914, 4.118, 13.035], [10.009, 4.432, 10.189], [3.303, 2.703, 11.537], [1.498, 8.148, 5.04], [10.365, 4.466, 8.627], [9.992, 1.63, 11.632], [6.758, 9.815, 5.409], [2.825, 8.132, 7.25], [5.698, 3.539, 9.478], [8.307, 6.558, 7.92], [2.994, 7.885, 5.642], [3.73, 8.004, 9.599], [2.803, 0.688, 9.921], [4.656, 3.567, 11.559], [8.932, 0.849, 6.459], [10.176, 9.031, 12.175], [9.318, 9.075, 5.141], [3.603, 5.219, 6.72], [0.397, 2.699, 6.712], [4.455, 2.186, 7.107], [5.073, 0.924, 6.27], [4.538, 4.482, 10.179], [0.768, 5.128, 10.901], [5.297, 2.321, 8.506], [10.45, 8.149, 7.249], [1.056, 3.74, 7.82], [4.996, 8.282, 11.666], [9.045, 8.014, 8.078], [8.076, 9.159, 7.5], [2.05, 5.645, 23.901], [6.659, 9.645, 17.893], [9.045, 5.645, 23.897], [7.952, 4.918, 16.792], [10.373, 1.053, 15.619], [3.114, 8.658, 15.512], [9.024, 6.148, 18.297], [5.391, 8.257, 18.717], [9.038, 2.835, 23.957], [2.044, 0.394, 23.907], [0.296, 1.686, 23.535], [0.3, 0.433, 21.951], [7.211, 0.514, 19.552], [9.052, 9.524, 22.437], [9.05, 0.396, 23.908], [0.296, 3.159, 22.148], [3.797, 6.934, 23.533], [1.784, 8.213, 16.939], [4.631, 10.006, 15.239], [5.547, 8.084, 23.96], [7.274, 5.745, 19.775], [5.543, 0.394, 23.893], [3.908, 5.7, 19.952], [7.305, 0.427, 21.951], [2.048, 4.272, 22.43], [1.553, 2.402, 17.04], [2.096, 4.656, 20.293], [1.989, 9.863, 20.282], [6.254, 0.285, 16.224], [8.858, 6.338, 15.5], [9.043, 4.27, 22.431], [7.283, 5.681, 21.951], [0.207, 5.569, 19.642], [3.779, 0.635, 19.808], [5.473, 6.924, 20.248], [5.54, 4.274, 22.434], [2.05, 2.837, 23.958], [9.062, 4.769, 20.414], [2.047, 8.087, 23.959], [3.727, 9.721, 18.369], [3.154, 7.348, 19.197], [5.486, 9.722, 20.262], [7.302, 8.405, 22.148], [9.196, 9.623, 20.038], [5.543, 5.642, 23.912], [7.584, 7.786, 19.478], [3.785, 0.425, 21.946], [7.461, 4.076, 18.552], [5.548, 9.516, 22.43], [5.54, 2.835, 23.958], [7.41, 3.146, 14.109], [3.798, 8.401, 22.14], [3.896, 4.608, 18.199], [3.792, 1.685, 23.527], [5.619, 3.141, 18.529], [3.794, 3.149, 22.132], [3.042, 5.071, 15.62], [7.297, 6.934, 23.535], [0.3, 8.405, 22.138], [0.302, 5.682, 21.946], [7.29, 3.155, 22.138], [0.137, 0.712, 19.854], [0.3, 6.938, 23.529], [2.049, 9.523, 22.432], [3.802, 5.678, 21.949], [4.698, 5.747, 16.589], [3.818, 2.111, 18.382], [0.926, 4.555, 18.115], [7.293, 1.688, 23.529], [9.052, 8.085, 23.96], [6.671, 1.578, 17.72], [5.668, 1.71, 20.043], [1.608, 4.029, 15.037], [6.865, 8.294, 15.066], [3.397, 0.512, 12.757], [8.925, 1.972, 14.867], [3.622, 1.008, 14.513], [2.048, 8.684, 18.632], [0.403, 7.592, 19.316], [2.396, 0.211, 15.835], [1.774, 1.994, 19.821], [8.985, 3.438, 16.063], [9.063, 8.734, 16.957], [0.786, 0.037, 17.993], [5.199, 1.873, 15.05], [8.825, 8.159, 15.185], [2.202, 3.286, 18.563], [9.156, 8.128, 18.719], [5.863, 3.61, 14.544], [2.619, 2.536, 14.558], [5.556, 4.405, 20.256], [6.137, 5.725, 15.04], [4.375, 7.451, 14.306], [4.443, 7.696, 16.884], [7.821, 0.521, 15.145], [6.238, 6.254, 17.882]]}, "structure_after_r2SCAN": {"cell_angstrom": [10.5, 10.5, 29.0], "elements": "Si Si O O O Si O Si Si O O Si O O Si O O O O O O Si O O Si Si Si Si O O O Si O O O O Si O Si O O O O O Si O O O Si O O Si O Si O O Si O O O Si O Si O O O O O Si O Si O O O O Hf O Hf O Hf O O Hf O Hf Hf O O Hf O O O Hf O Hf O Hf O O O Hf O Hf O Hf Hf O Hf O O O O O O O O O O O O Hf O O O O Hf Hf O O Hf O O O Hf Hf Hf O Hf O O Hf O O O Te O O Ti Ti Ti O O O O O O O Te Ti Ti Ti O O O O O O O", "tags": "011011000100011110110110101111011001110111111100100100111010000011000100212111112222122221121212211111221112212111212121221212121222212221112211111111111111111111111111", "positions_angstrom": [[5.265, 9.789, 6.095], [7.552, 5.779, 9.178], [0.758, 6.693, 12.836], [4.364, 3.748, 6.5], [8.618, 5.249, 10.284], [1.625, 5.547, 12.106], [2.082, 4.79, 7.151], [4.171, 7.804, 8.109], [0.012, 1.104, 6.822], [5.582, 3.655, 16.44], [4.382, 6.175, 7.828], [0.307, 8.926, 5.831], [2.952, 1.602, 7.305], [9.565, 1.918, 13.142], [9.076, 9.231, 11.039], [8.62, 1.479, 19.551], [6.651, 6.631, 12.783], [5.263, 8.869, 7.473], [9.698, 2.873, 10.688], [9.132, 0.344, 10.937], [6.665, 4.502, 8.621], [3.504, 7.7, 11.161], [1.788, 2.928, 9.031], [0.81, 10.486, 5.934], [0.918, 0.711, 16.574], [8.231, 9.89, 6.068], [1.087, 8.277, 12.692], [6.474, 7.595, 11.476], [3.041, 6.198, 11.611], [1.041, 1.212, 11.661], [0.596, 0.721, 8.32], [6.03, 6.792, 14.269], [1.836, 4.328, 13.122], [3.448, 6.298, 5.459], [4.139, 8.991, 5.169], [7.596, 8.761, 11.561], [2.63, 1.119, 11.444], [6.07, 2.82, 10.927], [2.056, 1.378, 8.638], [2.212, 8.593, 11.557], [9.341, 8.399, 9.656], [1.724, 8.633, 14.117], [6.608, 6.816, 10.048], [4.846, 4.016, 13.05], [9.975, 4.366, 10.177], [3.362, 2.542, 11.531], [1.498, 8.148, 5.04], [10.365, 4.466, 8.627], [9.963, 1.579, 11.622], [6.758, 9.815, 5.409], [2.825, 8.132, 7.25], [5.71, 3.53, 9.48], [8.307, 6.558, 7.92], [2.994, 7.885, 5.642], [3.781, 7.977, 9.617], [2.797, 0.621, 9.877], [4.662, 3.475, 11.554], [8.932, 0.849, 6.459], [10.173, 8.907, 12.213], [9.318, 9.075, 5.141], [3.603, 5.219, 6.72], [0.397, 2.699, 6.712], [4.455, 2.186, 7.107], [5.073, 0.924, 6.27], [4.513, 4.42, 10.193], [0.735, 5.038, 10.893], [5.297, 2.321, 8.506], [10.45, 8.149, 7.249], [1.056, 3.74, 7.82], [4.956, 8.127, 11.763], [9.045, 8.014, 8.078], [8.076, 9.159, 7.5], [1.754, 5.471, 23.833], [6.547, 9.417, 17.82], [8.75, 5.471, 23.83], [7.741, 4.82, 16.733], [10.209, 0.836, 15.544], [2.917, 8.436, 15.716], [8.743, 5.991, 18.242], [5.238, 8.078, 18.604], [8.743, 2.662, 23.889], [1.748, 0.221, 23.839], [0.001, 1.513, 23.467], [0.004, 0.259, 21.884], [6.979, 0.36, 19.511], [8.756, 9.35, 22.37], [8.754, 0.222, 23.841], [-0.0, 2.985, 22.081], [3.502, 6.761, 23.466], [1.409, 8.067, 16.938], [4.471, 9.687, 15.296], [5.251, 7.911, 23.893], [6.98, 5.498, 19.699], [5.247, 0.22, 23.826], [3.538, 5.506, 19.854], [7.009, 0.254, 21.883], [1.752, 4.098, 22.362], [1.363, 2.261, 16.896], [1.784, 4.423, 20.239], [1.702, 9.752, 20.219], [6.12, 0.079, 16.145], [8.908, 6.162, 15.504], [8.747, 4.096, 22.364], [6.988, 5.507, 21.883], [-0.065, 5.46, 19.588], [3.585, 0.371, 19.758], [5.085, 6.725, 20.031], [5.244, 4.101, 22.366], [1.754, 2.663, 23.89], [8.79, 4.611, 20.332], [1.752, 7.913, 23.892], [3.46, 9.41, 18.352], [2.389, 7.042, 19.429], [5.237, 9.53, 20.178], [7.006, 8.231, 22.081], [8.799, 9.493, 19.981], [5.247, 5.469, 23.844], [7.254, 7.541, 19.497], [3.49, 0.252, 21.878], [7.153, 3.881, 18.449], [5.252, 9.342, 22.362], [5.244, 2.661, 23.89], [7.185, 2.681, 13.918], [3.503, 8.228, 22.073], [3.66, 4.445, 18.114], [3.496, 1.512, 23.459], [5.306, 2.947, 18.467], [3.499, 2.975, 22.065], [2.848, 4.7, 15.572], [7.001, 6.76, 23.468], [0.004, 8.231, 22.071], [0.006, 5.508, 21.878], [6.994, 2.981, 22.071], [-0.174, 0.571, 19.796], [0.004, 6.765, 23.461], [1.753, 9.349, 22.364], [3.506, 5.504, 21.882], [4.53, 5.507, 16.403], [3.481, 1.908, 18.453], [0.624, 4.442, 18.04], [6.997, 1.515, 23.462], [8.757, 7.911, 23.893], [6.345, 1.351, 17.659], [5.407, 1.523, 19.998], [1.436, 3.719, 14.891], [6.89, 8.006, 15.031], [3.32, 0.288, 12.68], [8.765, 1.795, 14.801], [3.444, 0.694, 14.466], [1.668, 8.483, 18.675], [-0.05, 7.516, 19.304], [2.238, -0.011, 15.895], [1.258, 1.953, 19.706], [8.675, 3.243, 15.951], [8.901, 8.599, 16.906], [0.518, -0.078, 17.958], [4.997, 1.567, 14.967], [8.851, 7.966, 15.165], [1.866, 3.149, 18.495], [8.77, 7.99, 18.671], [5.743, 3.298, 14.501], [2.399, 2.198, 14.407], [5.262, 4.221, 20.194], [6.326, 5.36, 15.032], [4.463, 6.953, 14.669], [3.963, 7.291, 17.144], [7.69, 0.292, 15.084], [6.127, 6.088, 17.635]]}, "run_times": ["melt and quench of 2 cells with the learned potential PET-MAD, 64 runs (168 atoms): 2,744 to 5,994 s each on 4 vCPUs (AMD EPYC, Intel Xeon).", "r²SCAN relaxation, 128 runs (168 atoms): 97 to 1,153 s each on 16 vCPUs (AMD EPYC, Intel Xeon).", "HSE06 single point, 4 runs (168 atoms): 422 to 689 s each on 16 vCPUs (AMD EPYC, Intel Xeon)."]}